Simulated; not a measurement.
{"series": "On bare NiO(100), one Ni atom takes one HCOO after another", "what_changes": "their number", "about": "These values are gathered from the members' own records, and the series may have further members that aren't given here. A pair of members is compared in the methods that have both. The methods disagree on it if two put it in opposite orders, each by more than any stated margin, and it's otherwise too close to tell if one is within that margin. Signs are counted likewise. A percentage is null where the mean size is within the margin. Agreement between methods doesn't show that they're right.", "quantities": [{"quantity": "the energy to take up the last ligand from its acid, in eV", "methods_and_checks": ["A model of a step in thermal atomic layer etching. Materials and reagents are varied systematically, so this pair needn't be a known or workable etch. Each value is the energy of its equation's right side less the left, so a large positive one is a very unfavourable step. What isn't in square brackets is a gas. Each gas is the one written molecule, though some would condense or form dimers, as those of Al and Ga do strongly. Plane-wave PAW DFT, with no zero-point terms. Learned potentials proposed the structures, r²SCAN+rVV10 converged them, and any other method is a single point on those. RPBE has no dispersion term, so can put a state that dispersion binds, as it does a large adsorbed molecule, far too high. This sort missed our check against whether acetylacetone etches oxide powders continuously, a little or not at all, which tests only an order. Over 9 cases, the energy of an atom's whole removal from one flat face in r²SCAN+rVV10 put 7 of 20 like pairs (35%) in the measured order, where the mark was 75% and chance gives 50%. So these energies alone don't tell which oxides an acid etches. No other acid was tested. Split afterwards, 4 of 6 pairs of one valence were right, but only 3 of the other 14. The likely reason is that these energies lack the entropy of the gas that is used up, and so favour a metal that takes more ligands. With two or more ligands on the atom, one search alone can miss a far lower form. "], "members": [{"member": "1", "note": "[surface] + HCOOH → [Ni with 1 HCOO, 1 H]. HSE06-D3(BJ) is less sure here.", "r²SCAN+rVV10": -1.51, "HSE06-D3(BJ)": -1.36, "rev-vdW-DF2": -1.3, "RPBE": -0.56, "ωB97M-V": -1.4}, {"member": "2", "note": "[Ni with 1 HCOO, 1 H] + HCOOH → [Ni with 2 HCOO, 2 H]. With 2 HCOO, a form with a ligand on a neighbouring atom may lie lower. HSE06-D3(BJ) is less sure here.", "r²SCAN+rVV10": -0.87, "HSE06-D3(BJ)": -0.68, "rev-vdW-DF2": -0.78, "RPBE": 0.05, "ωB97M-V": -0.66}], "agreement": {"margin": 0.03, "all methods but RPBE": {"on_each_member's_sign": {"agree": 2, "disagree": 0}, "on_each_pair's_order": {"agree": 1, "disagree": 0}}, "all methods": {"on_each_member's_sign": {"agree": 1, "disagree": 1}, "on_each_pair's_order": {"agree": 1, "disagree": 0}}, "HSE06-D3(BJ) against r²SCAN+rVV10": {"on_each_member's_sign": {"agree": 2, "disagree": 0}, "on_each_pair's_order": {"agree": 1, "disagree": 0}, "mean_difference": 0.17, "mean_absolute_difference_as_percent_of_the_mean_size": 14.3, "mean_absolute_difference_in_changes_between_members_as_percent_of_their_mean_size": 6.3}, "rev-vdW-DF2 against r²SCAN+rVV10": {"on_each_member's_sign": {"agree": 2, "disagree": 0}, "on_each_pair's_order": {"agree": 1, "disagree": 0}, "mean_difference": 0.15, "mean_absolute_difference_as_percent_of_the_mean_size": 12.6, "mean_absolute_difference_in_changes_between_members_as_percent_of_their_mean_size": 18.8}, "ωB97M-V against r²SCAN+rVV10": {"on_each_member's_sign": {"agree": 2, "disagree": 0}, "on_each_pair's_order": {"agree": 1, "disagree": 0}, "mean_difference": 0.16, "mean_absolute_difference_as_percent_of_the_mean_size": 13.4, "mean_absolute_difference_in_changes_between_members_as_percent_of_their_mean_size": 15.6}, "RPBE against r²SCAN+rVV10": {"on_each_member's_sign": {"agree": 1, "disagree": 1}, "on_each_pair's_order": {"agree": 1, "disagree": 0}, "mean_difference": 0.935, "mean_absolute_difference_as_percent_of_the_mean_size": 78.6, "mean_absolute_difference_in_changes_between_members_as_percent_of_their_mean_size": 4.7}}}]}